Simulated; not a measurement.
{"material": "amorphous SiO₂/largely crystalline HfO₂ with an oxide layer of 75% Dy and 25% B", "family": "dipole layers between amorphous silica and largely crystalline hafnia", "design": {"dopant": "Dy", "codopant": "B", "share": 25}, "added_cations_1e14_per_cm2": {"B": 1.81, "Dy": 5.44}, "method": "Learned potentials made this structure. NEP89 quenched the two films, and PET-MAD relaxed them, and then, with every mass set to 25 u, melted the middle of the stack at 5000 K, held it at 3200 K for 4.5 ps, cooled it to 1400 K in 9 ps and then to 100 K, and relaxed it. r²SCAN in our DFT code at 500 eV (PAW, Γ point, dipole correction) then relaxed it for up to 12 steps, towards 0.12 eV/Å. Atoms tagged 0 stayed where the potentials put them, and those tagged 2 moved as one body. The undoped stacks' and crystalline oxides' values were calculated beforehand in our DFT code, with the same PAW files. A threshold shift is the vacuum step of a blank, which is the same stack with a layer of HfO₂, less this stack's. The learned potential is poor for open 4f shells, so it melted Y in place of Dy, and only the DFT relaxation tells the two apart. There Dy is trivalent, with its 4f electrons held in the core, so their levels are left out of the gap.", "check_against_measurements": "This method missed its check: for six elements, differences between mean shifts were 0.32 V off, where 0.25 was allowed and predicting no change gives 0.44. That supports a large change's direction, and not its size. The other quantities are unchecked. No measured shift was compared for B. Measured with Dy alone, in other stacks: about −0.25 V from a 1 nm cap, of which an unknown share reached the interface (Van Elshocht et al., Journal of Vacuum Science and Technology B 27, 209, 2009).", "limits": "There is no silicon channel, gate metal or fixed charge, and the layer was put at the interface by hand. The potentials have no explicit long-range electrostatics. PET-MAD's energies favour large dipoles more than r²SCAN's do, so it probably exaggerates differences between layers. The slab's free faces can set its gap. The melt's height is fixed by an assumed volume for each oxide, which the added thickness mostly repeats.", "note": "This is one small glass. Its step scatters from glass to glass by 0.6 to 1.2 V, depending on the layer, so only the mean of many is a prediction. A state's shares are as our DFT code divides it among the atoms, and another division would give other shares.", "caution": "Some of these results are doubtful; see the notes after them.", "zero_of_the_shifts": "The blank only adds HfO₂ to HfO₂, which should shift nothing, yet its vacuum step lies 0.26 ± 0.05 V from that of the stack with no layer, for an unknown cause. So the zero of these shifts is unsure by about that much, and those from the blank were mostly more negative than the measured ones. This layer's mean shift is negative from the blank and positive from the stack with no layer, so the calculation doesn't show which way it moves a threshold.", "threshold_shift_of_all_cells_V": {"mean": -0.259, "standard_error": 0.069, "cells": 128, "mean_from_the_stack_with_no_layer": 0.006}, "r2SCAN": {"vacuum_step_hafnia_less_silica_eV": -0.856, "slab_gap_eV": 4.406, "highest_filled_state_shares": {"O": 0.92, "Si": 0.0, "Hf": 0.01, "Dy": 0.04, "B": 0.03}, "lowest_empty_state_shares": {"O": 0.55, "Si": 0.09, "Hf": 0.26, "Dy": 0.1, "B": 0.01}, "threshold_shift_V": -0.804, "largest_force_left_eV_per_angstrom": 0.098, "dopants": {"B": {"effective_coordination_number": 2.96, "oxygen_bond_angstrom": 1.374, "share_of_its_oxygens_on_Si": 0.33, "share_of_its_oxygens_on_Hf": 0.33}, "Dy": {"effective_coordination_number": 4.79, "oxygen_bond_angstrom": 2.231, "share_of_its_oxygens_on_Si": 0.26, "share_of_its_oxygens_on_Hf": 0.58}}, "Si_O_Si_bridges": 44, "oxygens_on_one_Si": 7, "O_O_bonds": 0}, "structure_from_the_learned_potentials": {"cell_angstrom": [10.5, 10.5, 29.0], "elements": "O O O O O O Si O O O O Si O Si O O O O O O Si Si O O O Si O O Si Si O O Si O O O Si Si O O O Si O Si O Si O O O O O Si Si Si O O Si Si O Si O Si O Si O O O Si O O O Si O Hf Hf O O Hf O Hf Hf O O Hf O O Hf O O O O O Hf Hf Hf O O O O O O Hf O Hf O O O Hf O Hf O Hf Hf Hf O O Hf O O O O O O Hf O O O O O O O O Hf O O O Hf Hf O O Hf Hf O O Dy Dy O B Dy O O O O O O B Dy O Dy O O O O Dy", "tags": "01110010100100101010101110010100001011001011010001100111001001001101110112221122112222222111111122212222122211122111112121111222112112212122211111111111111111111111", "positions_angstrom": [[5.513, 0.102, 5.584], [9.556, 0.859, 9.925], [1.673, 6.788, 13.898], [6.034, 7.192, 10.649], [1.048, 9.253, 6.348], [4.401, 6.578, 8.473], [4.331, 3.471, 9.72], [0.268, 1.223, 5.543], [6.398, 9.158, 12.424], [9.171, 1.807, 7.529], [7.974, 6.078, 5.415], [4.204, 1.688, 12.093], [6.774, 4.021, 6.394], [9.333, 6.546, 8.157], [5.641, 1.06, 12.507], [2.059, 8.61, 8.662], [0.283, 1.29, 12.225], [5.366, 3.629, 8.475], [9.287, 6.549, 9.733], [2.837, 3.448, 9.035], [5.043, 7.736, 9.45], [8.251, 4.642, 6.194], [4.541, 4.58, 10.911], [8.071, 5.084, 11.633], [4.005, 3.031, 12.945], [6.03, 10.327, 8.599], [4.247, 4.987, 6.43], [6.421, 0.121, 10.129], [10.263, 1.562, 8.682], [2.328, 8.612, 10.258], [8.074, 7.434, 7.602], [4.642, 2.486, 6.176], [9.298, 1.867, 5.909], [9.106, 3.44, 5.472], [2.97, 0.753, 12.497], [2.879, 0.58, 6.083], [6.668, 0.101, 11.722], [1.468, 6.321, 12.36], [4.71, 0.629, 8.058], [7.489, 8.835, 5.488], [1.012, 9.76, 13.525], [4.408, 0.924, 6.468], [1.895, 7.464, 11.3], [1.48, 0.138, 12.3], [7.22, 0.104, 7.545], [3.851, 4.558, 12.427], [5.75, 8.758, 8.361], [9.016, 5.047, 7.583], [2.831, 7.26, 6.527], [1.22, 5.586, 9.49], [1.599, 9.941, 10.834], [1.318, 0.357, 6.464], [1.547, 7.996, 7.254], [1.419, 4.106, 9.296], [2.317, 4.96, 12.12], [10.398, 6.017, 12.16], [7.268, 7.373, 6.169], [4.265, 6.544, 6.851], [8.21, 0.437, 12.029], [5.257, 3.793, 6.862], [1.049, 0.831, 8.001], [6.791, 7.596, 12.043], [5.643, 7.14, 6.208], [7.098, 10.354, 5.933], [4.348, 2.047, 10.513], [3.96, 8.608, 10.297], [0.276, 7.023, 7.537], [9.37, 1.385, 11.435], [6.7, 6.918, 13.495], [0.284, 3.001, 9.264], [8.124, 0.929, 5.271], [9.093, 6.301, 11.286], [10.441, 2.388, 18.981], [0.39, 1.892, 23.298], [0.39, 7.146, 23.296], [5.642, 3.045, 23.72], [7.317, 7.756, 17.995], [5.758, 3.56, 18.275], [9.144, 8.296, 23.721], [9.141, 9.732, 22.192], [0.564, 0.629, 19.552], [9.175, 10.169, 20.015], [2.135, 8.294, 23.722], [7.39, 7.148, 23.301], [7.389, 0.642, 21.712], [3.889, 0.642, 21.71], [2.14, 4.481, 22.199], [5.64, 8.296, 23.729], [9.14, 5.854, 23.67], [5.648, 4.692, 20.07], [7.516, 2.57, 19.155], [9.09, 7.362, 19.712], [5.364, 8.046, 17.501], [2.081, 8.441, 18.194], [7.338, 0.645, 19.583], [8.021, 0.518, 14.789], [7.393, 3.368, 21.905], [3.89, 5.894, 21.714], [0.393, 5.885, 21.717], [5.425, 7.137, 19.458], [0.392, 3.359, 21.907], [3.889, 7.144, 23.301], [5.637, 0.604, 23.666], [2.139, 9.729, 22.191], [2.251, 4.404, 16.148], [0.39, 8.609, 21.898], [2.143, 5.852, 23.671], [5.642, 4.485, 22.195], [3.536, 6.856, 17.762], [3.954, 0.416, 19.492], [7.919, 10.468, 17.824], [5.64, 9.733, 22.197], [9.144, 4.483, 22.198], [7.315, 6.285, 19.571], [7.349, 4.963, 18.02], [9.088, 4.809, 20.065], [1.842, 3.463, 18.13], [5.73, 10.032, 20.116], [2.138, 3.041, 23.728], [4.44, 5.387, 13.675], [3.89, 3.367, 21.91], [0.481, 9.918, 17.971], [1.985, 4.611, 20.002], [3.769, 5.86, 19.564], [5.437, 6.674, 16.0], [9.139, 0.602, 23.665], [3.891, 8.616, 21.912], [0.389, 0.635, 21.713], [5.369, 1.53, 18.467], [0.676, 3.668, 14.399], [7.389, 5.895, 21.717], [0.232, 4.781, 18.01], [9.151, 8.702, 18.04], [9.14, 3.044, 23.725], [5.638, 5.854, 23.669], [3.915, 9.475, 18.139], [7.39, 1.898, 23.294], [0.282, 6.119, 19.57], [7.389, 8.616, 21.91], [2.139, 0.599, 23.663], [3.889, 1.894, 23.295], [9.034, 3.642, 18.253], [2.163, 9.86, 20.052], [9.105, 8.435, 15.956], [7.349, 8.914, 14.763], [9.561, 2.254, 14.764], [2.427, 1.71, 19.034], [8.309, 3.929, 12.357], [3.219, 6.291, 15.548], [5.906, 9.537, 16.154], [0.313, 7.403, 17.899], [2.092, 7.152, 19.796], [7.99, 3.786, 13.668], [2.305, 8.273, 16.148], [8.538, 2.77, 16.515], [1.326, 3.536, 15.556], [0.59, 8.373, 15.009], [3.829, 4.187, 18.29], [6.757, 1.186, 16.351], [8.395, 7.688, 11.767], [5.843, 3.365, 16.264], [8.894, 2.906, 11.63], [0.996, 2.484, 16.421], [6.336, 5.038, 14.825]]}, "structure_after_r2SCAN": {"cell_angstrom": [10.5, 10.5, 29.0], "elements": "O O O O O O Si O O O O Si O Si O O O O O O Si Si O O O Si O O Si Si O O Si O O O Si Si O O O Si O Si O Si O O O O O Si Si Si O O Si Si O Si O Si O Si O O O Si O O O Si O Hf Hf O O Hf O Hf Hf O O Hf O O Hf O O O O O Hf Hf Hf O O O O O O Hf O Hf O O O Hf O Hf O Hf Hf Hf O O Hf O O O O O O Hf O O O O O O O O Hf O O O Hf Hf O O Hf Hf O O Dy Dy O B Dy O O O O O O B Dy O Dy O O O O Dy", "tags": "01110010100100101010101110010100001011001011010001100111001001001101110112221122112222222111111122212222122211122111112121111222112112212122211111111111111111111111", "positions_angstrom": [[5.513, 0.102, 5.584], [9.551, 0.845, 9.907], [1.66, 6.77, 13.786], [6.052, 7.176, 10.607], [1.048, 9.253, 6.348], [4.401, 6.578, 8.473], [4.331, 3.443, 9.716], [0.268, 1.223, 5.543], [6.387, 9.161, 12.351], [9.171, 1.807, 7.529], [7.974, 6.078, 5.415], [4.16, 1.665, 12.093], [6.774, 4.021, 6.394], [9.333, 6.546, 8.157], [5.607, 1.049, 12.493], [2.059, 8.61, 8.662], [0.279, 1.301, 12.186], [5.366, 3.629, 8.475], [9.286, 6.583, 9.72], [2.837, 3.448, 9.035], [5.043, 7.735, 9.441], [8.251, 4.642, 6.194], [4.577, 4.543, 10.9], [8.038, 5.085, 11.546], [3.971, 3.013, 12.936], [6.03, 10.327, 8.599], [4.247, 4.987, 6.43], [6.416, 0.164, 10.112], [10.263, 1.562, 8.682], [2.334, 8.608, 10.249], [8.074, 7.434, 7.602], [4.642, 2.486, 6.176], [9.298, 1.867, 5.909], [9.106, 3.44, 5.472], [2.933, 0.73, 12.524], [2.879, 0.58, 6.083], [6.659, 0.122, 11.702], [1.457, 6.266, 12.27], [4.71, 0.629, 8.058], [7.489, 8.835, 5.488], [0.907, 9.728, 13.476], [4.408, 0.924, 6.468], [1.891, 7.42, 11.229], [1.443, 0.12, 12.293], [7.22, 0.104, 7.545], [3.855, 4.534, 12.396], [5.75, 8.758, 8.361], [9.016, 5.047, 7.583], [2.831, 7.26, 6.527], [1.205, 5.583, 9.436], [1.598, 9.927, 10.83], [1.318, 0.357, 6.464], [1.547, 7.996, 7.254], [1.418, 4.101, 9.285], [2.323, 4.915, 12.039], [10.386, 5.972, 12.095], [7.268, 7.373, 6.169], [4.265, 6.544, 6.851], [8.202, 0.447, 11.991], [5.257, 3.793, 6.862], [1.049, 0.831, 8.001], [6.796, 7.599, 11.996], [5.643, 7.14, 6.208], [7.098, 10.354, 5.933], [4.295, 2.018, 10.509], [3.967, 8.608, 10.299], [0.276, 7.023, 7.537], [9.363, 1.395, 11.408], [6.676, 6.931, 13.439], [0.285, 2.994, 9.267], [8.124, 0.929, 5.271], [9.076, 6.295, 11.257], [10.272, 2.512, 18.734], [0.194, 2.002, 23.05], [0.195, 7.257, 23.048], [5.447, 3.156, 23.472], [7.138, 7.906, 17.83], [5.572, 3.656, 18.064], [8.948, 8.407, 23.473], [8.945, 9.842, 21.945], [0.375, 0.746, 19.308], [8.985, 10.278, 19.766], [1.94, 8.405, 23.475], [7.194, 7.259, 23.054], [7.194, 0.753, 21.464], [3.694, 0.753, 21.462], [1.945, 4.591, 21.952], [5.445, 8.406, 23.481], [8.945, 5.965, 23.422], [5.471, 4.794, 19.827], [7.344, 2.687, 18.936], [8.93, 7.467, 19.49], [5.186, 8.187, 17.34], [1.905, 8.551, 17.98], [7.133, 0.763, 19.343], [7.874, 0.556, 14.642], [7.198, 3.479, 21.657], [3.695, 6.004, 21.467], [0.198, 5.996, 21.469], [5.247, 7.238, 19.269], [0.196, 3.47, 21.66], [3.694, 7.255, 23.053], [5.442, 0.715, 23.419], [1.944, 9.84, 21.943], [2.08, 4.481, 15.924], [0.194, 8.72, 21.65], [1.947, 5.963, 23.423], [5.446, 4.596, 21.948], [3.383, 6.974, 17.572], [3.758, 0.527, 19.262], [7.736, 10.594, 17.593], [5.444, 9.844, 21.949], [8.948, 4.594, 21.951], [7.143, 6.394, 19.336], [7.157, 5.08, 17.742], [8.886, 4.921, 19.81], [1.652, 3.568, 17.892], [5.535, 10.122, 19.863], [1.943, 3.152, 23.48], [4.445, 5.393, 13.614], [3.695, 3.478, 21.662], [0.303, 10.031, 17.738], [1.784, 4.711, 19.744], [3.594, 5.96, 19.339], [5.349, 6.802, 15.87], [8.944, 0.712, 23.417], [3.696, 8.727, 21.664], [0.194, 0.746, 21.465], [5.2, 1.639, 18.281], [0.428, 3.851, 14.187], [7.194, 6.005, 21.469], [0.037, 4.9, 17.75], [8.98, 8.827, 17.852], [8.945, 3.154, 23.477], [5.443, 5.964, 23.421], [3.712, 9.605, 17.908], [7.195, 2.009, 23.046], [0.106, 6.225, 19.325], [7.194, 8.727, 21.662], [1.943, 0.71, 23.416], [3.694, 2.005, 23.048], [8.848, 3.756, 18.022], [1.968, 9.975, 19.811], [8.945, 8.495, 15.803], [7.188, 8.965, 14.681], [9.438, 2.277, 14.641], [2.236, 1.805, 18.757], [8.252, 3.941, 12.294], [3.164, 6.336, 15.406], [5.705, 9.665, 15.99], [0.146, 7.513, 17.654], [1.91, 7.256, 19.572], [7.882, 3.816, 13.584], [2.177, 8.324, 15.948], [8.31, 2.874, 16.296], [1.11, 3.675, 15.315], [0.428, 8.261, 14.877], [3.646, 4.293, 18.064], [6.546, 1.284, 16.12], [8.407, 7.691, 11.756], [5.617, 3.428, 16.073], [8.882, 2.909, 11.611], [0.762, 2.599, 16.163], [6.339, 5.108, 14.82]]}, "notes_on_the_results": {"known_limit": "Where our DFT code holds a lanthanide's 4f shell in the core, it uses pslibrary's PAW files with an added f projector. That projector was set by agreement with VASP, so a repeat in VASP isn't wholly independent. "}, "run_times": ["melt and quench of 2 cells with the learned potential PET-MAD, 64 runs (164 atoms): 3,274 to 5,510 s each on 4 vCPUs (AMD EPYC).", "r²SCAN relaxation in our DFT code, 128 runs (164 atoms): 138 to 979 s each on 16 vCPUs (AMD EPYC, Intel Xeon).", "HSE06 single point in our DFT code, 4 runs (164 atoms): 504 to 807 s each on 16 vCPUs (AMD EPYC)."]}